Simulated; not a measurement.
{"formula": "Sr2Cu(OH)6", "space_group": "P2_1/c", "property": "relaxed structure and formation energy", "method": {"name": "r²SCAN", "program": "dft", "known_error": "On oxides and halides in our tests, it missed measured formation enthalpies by 0.07 eV per atom and volumes by 1% on average. Its competing phases and elements may have used any of our builds. Put on one zero, their energies agreed within 0.13 meV per atom in nine of ten, but about one magnetic run in fifty ended in another state."}, "notes": ["The hull is built from a list of measured and predicted phases of these elements, in the same method. Most of those were relaxed by a learned potential and then loosely by DFT, which in a few left the potential's cell as it was.", "In our tests the cohesive energies of 22 transition metals missed by 0.4 eV per atom on average, and a compound carries its elements' errors in proportion.", "The formation energy leaves out zero-point energy, which matters with so much hydrogen.", "A label such as O1 counts that element's sites, in the structure's order.", "The formation energy is relative to fcc Sr (ferromagnetic in r²SCAN, unlike the real metal; the moments lower that metal by about 8 meV per Sr atom), fcc Cu, O₂ molecules and H₂ molecules.", "Our list of phases has no other structure of this formula, so none was compared.", "r²SCAN can choose the wrong magnetic order, or give one to a crystal that really has none."], "caution": "Some of these results are doubtful; see the notes after them.", "structure": {"cell": {"a": 5.749, "b": 6.198, "c": 9.673, "beta": 124.34}, "sites": [["Sr", "4e", 0.2888, 0.076, 0.7486], ["Cu", "2a", 0, 0, 0], ["O", "4e", 0.1268, 0.0327, 0.2347], ["O", "4e", 0.1985, 0.7245, 0.0463], ["O", "4e", 0.4434, 0.2374, 0.0648], ["H", "4e", 0.2707, 0.5777, 0.7998], ["H", "4e", 0.2864, 0.7258, -0.0156], ["H", "4e", 0.3174, 0.1651, 0.4748]], "relaxed_in": "r²SCAN", "before_relaxation": {"source": "a measured one from the Crystallography Open Database", "space_group": "P2_1/c", "cell": {"a": 5.792, "b": 6.166, "c": 9.754, "beta": 124.19}, "sites": [["Sr", "4e", 0.2868, 0.0746, 0.7498], ["Cu", "2a", 0, 0, 0], ["O", "4e", 0.1242, 0.0334, 0.2325], ["O", "4e", 0.2015, 0.7241, 0.0481], ["O", "4e", 0.43, 0.2303, 0.0642], ["H", "4e", 0.237, 0.557, 0.786], ["H", "4e", 0.291, 0.71, 0.007], ["H", "4e", 0.333, 0.181, 0.495]]}}, "values": {"formation_energy_eV_per_atom": -1.646, "energy_above_hull_meV_per_atom": 0, "cohesive_energy_eV_per_atom": 4.22, "band_gap_eV": 1.97, "gap_is_direct": false, "least_direct_gap_eV": 2.0, "density_g_per_cm3": 3.98, "volume_Å3_per_atom": 9.49, "magnetic_order": "antiferromagnetic", "kind_of_order_is_decided_in_this_method": false, "net_moment_μB_per_formula_unit": 0.0, "dimensions_of_bonding": 3, "is_polar": false, "nearest_neighbours_Å": {"O–H": 0.97, "Cu–O": 1.96, "Sr–O": 2.5}, "neighbours": {"Sr": "8 O at 2.50 to 2.84 Å [1 more O at 3.34 Å]", "Cu": "6 O (4 at 1.96 and 2 at 2.69 Å) [CuO₄ square]", "O1": "1 H at 0.98 Å, 1 Cu at 1.96 Å and 2 Sr at 2.57 Å", "O2": "1 H at 0.98 Å, 1 Cu at 1.96 Å and 3 Sr (1 at 2.53, 1 at 2.75 and 1 at 2.80 Å)", "O3": "1 H at 0.97 Å, 3 Sr (1 at 2.50, 1 at 2.66 and 1 at 2.84 Å) and 1 Cu at 2.69 Å", "H1 and H2": "1 O at 0.98 Å, facing 1 O at 1.82 to 1.88 Å (O–H···O 161 to 175°)", "H3": "1 O at 0.97 Å, facing 1 O at 2.10 Å (O–H···O 154°)"}, "shortest_distances_of_other_pairs_Å": {"Sr–Cu": 3.31, "Sr–Sr": 3.93}, "lowest_mixture_of_other_formulas": [{"formula": "Sr(OH)2·H2O", "space_group": "Pmc2_1", "share_of_atoms": 0.533, "formation_energy_eV_per_atom": -1.638, "structure_is_from": "the Materials Project"}, {"formula": "Sr(OH)2", "space_group": "Pnma", "share_of_atoms": 0.333, "formation_energy_eV_per_atom": -1.973, "structure_is_from": "the Materials Project"}, {"formula": "CuO", "space_group": "C2/c", "share_of_atoms": 0.133, "formation_energy_eV_per_atom": -0.771, "structure_is_from": "the Materials Project"}], "energy_above_that_mixture_meV_per_atom": -12}, "measured": ["Measured at an unlisted temperature: a = 5.792 Å, b = 6.166 Å, c = 9.754 Å and β = 124.19° (Šutović et al., Acta Crystallographica C, 2009; COD 2017267). The relaxed volume is 1.2% smaller. In the measured cell, the relaxed fractional coordinates put every atom but H within 0.09 Å of its measured place, and every H within 0.23 Å. A measured place of H is often rough, above all where it was found with X-rays, which hardly see H and put it too near the atom that it is bonded to.", "Measured: volume 9.61 Å³/atom (296 K, diffraction)."], "notes_on_the_results": {"notes": ["DFT reaches this structure both by itself and after a learned potential has taken the relaxation's first steps. No distortion of lower symmetry was looked for, except any that an order of spins or orbitals brings, so the crystal may be unstable against one.", "The lowest orders that were compared lie within 1 meV per magnetic atom of each other, so in this method the crystal would order only below about 10 K, if at all, unless other pairs of spins couple more strongly.", "Through its 8 O, Sr shares a face with 1 Cu, edges with 4 Sr and 2 Cu, and corners with 6 Sr and 1 Cu. Through its 6 O, Cu shares faces with 2 Sr, edges with 4 Sr, and corners with 2 Sr.", "The relaxed crystal is itself among the listed phases, one from the Materials Project, and the Materials Project or the COD lists a sample in its space group.", "The magnetic order is undecided, since the lowest states are too close to rank with confidence.", "The gap depends on the order: in r²SCAN and on the same k-points, another state, with a net moment of 1.0 μB per formula unit, has a gap that is 0.14 eV narrower.", "The band gap is indirect, from Γ to the zone-boundary point k = (0, 0.5, 0). The least direct gap lies at the zone-boundary point k = (0.5, 0.5, −0.5). Here k is in the reciprocal axes of the conventional cell.", "Without a U, the gap in r²SCAN of a compound with moments on an open d shell can be several times too narrow."]}, "run_times": {"relaxation_and_ground_state": ["The learned potential PET-MAD, first guess at the structure, which DFT may not use (30 atoms): 12 s on 4 vCPUs (AMD EPYC).", "r²SCAN single point, 3 runs (30 atoms, 36 k-points): from 10 s (light settings) to 12 s (spin-polarised) on 4 vCPUs (AMD EPYC), summing to 33 s.", "r²SCAN single point, 12 runs (spin-polarised): from 7 s (30 atoms, 36 k-points, light settings) to 23 s (30 atoms, 140 k-points) on 16 vCPUs (AMD EPYC), summing to 2.5 min.", "r²SCAN relaxation, 2 runs (30 atoms, spin-polarised): 25 s (24 k-points, 8 steps) and 29 s (36 k-points, 7 steps) on 4 vCPUs (AMD EPYC).", "r²SCAN single point with band energies (30 atoms, 140 k-points, bands at 147 k-points, spin-polarised): 39 s on 16 vCPUs (Intel Xeon).", "r²SCAN single point with band energies (30 atoms, 140 k-points, bands at 52 k-points, spin-polarised): 5 s on one H100 GPU.", "Together these used 58 vCPU-minutes and 5 s of an H100."]}}